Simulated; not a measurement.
{"formula": "FeGaGe", "space_group": "Fddd", "property": "a calculation that gave no result", "of": {"calculation": "magnetocrystalline anisotropy", "settings": {"functional": "r2SCAN", "self-consistent": false}}, "method": {"name": "magnetocrystalline anisotropy, for the crystal as relaxed in r²SCAN", "program": "dft"}, "notes": ["The remaining notes are on the crystal's structure and ground state.", "r²SCAN puts the magnetic metals Cr, Fe and Co too low in energy beside many of their compounds, so one that has been made can seem unstable, most of all where that element is among its competing phases.", "r²SCAN can give a metal moments that are too large, or that the real one lacks, and can choose the wrong order."], "structure": {"origin_choice": 2, "cell": {"a": 5.052, "b": 8.643, "c": 16.025}, "sites": [["Fe", "16g", 0.125, 0.125, 0.2527], ["Ga", "16g", 0.125, 0.125, 0.5361], ["Ge", "16f", 0.125, 0.2899, 0.125]], "relaxed_in": "r²SCAN", "starting_structure": "a calculated one from the Materials Project"}, "ground_state": {"method": "r²SCAN", "program": "dft", "energy_above_hull_meV_per_atom": 107, "magnetic_order": "ferromagnetic"}, "notes_on_the_results": {"notes": ["The anisotropy is not settled, since the spins' response to spin–orbit coupling comes out unstable. An unstable response may be the method's fault, or the calculated collinear order may be no minimum."]}, "run_times": {"this_calculation": ["r²SCAN single point with force-theorem magnetic anisotropy (12 atoms, 256 k-points, spin-polarised): 47 s on 16 vCPUs (AMD EPYC).", "pymatgen, Ewald sums of magnetic dipoles: 1 s on 4 vCPUs (AMD EPYC).", "r²SCAN single point with force-theorem magnetic anisotropy, stopped by an error, 3 runs (12 atoms, 256 k-points, 2,048-point k-mesh for the non-self-consistent bands, spin-polarised): 2.1 to 3.6 min each on 16 vCPUs (AMD EPYC), summing to 8.0 min.", "Together these used 2.3 vCPU-hours."]}}